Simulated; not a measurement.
{"formula": "Cu2ScS3", "space_group": "C2/m", "property": "relaxed structure and formation energy", "method": {"name": "r²SCAN", "program": "dft", "known_error": "On compounds other than oxides and halides in our tests, it missed measured formation enthalpies by 0.06 eV per atom and volumes by 1.6% on average. Its competing phases and elements may have used any of our builds. Put on one zero, their energies agreed within 0.13 meV per atom in nine of ten, but about one magnetic run in fifty ended in another state."}, "notes": ["A learned potential took the relaxation's first steps, and DFT finished it. No distortion of lower symmetry was looked for, except any that an order of spins or orbitals brings, so the crystal may be unstable against one.", "The hull is built from a list of measured and predicted phases of these elements, in the same method. Most of those were relaxed by a learned potential and then loosely by DFT, which in a few left the potential's cell as it was.", "In our tests the cohesive energies of 22 transition metals missed by 0.4 eV per atom on average, and a compound carries its elements' errors in proportion.", "The states at the Fermi level are averaged over about 0.1 eV.", "A label such as Cu1 counts that element's sites, in the structure's order.", "The formation energy is relative to fcc Cu, hcp Sc (ferromagnetic in r²SCAN, unlike the real metal; the moments lower that metal by about 40 meV per Sc atom) and orthorhombic S₈.", "Our list of phases has no other structure of this formula, so none was compared."], "values": {"formation_energy_eV_per_atom": -1.002, "energy_above_hull_meV_per_atom": 91, "cohesive_energy_eV_per_atom": 4.45, "band_gap_eV": 0.0, "states_at_fermi_level_per_eV_per_atom": 0.58, "unenhanced_sommerfeld_coefficient_mJ_per_K2_per_mol_of_atoms": 1.37, "density_g_per_cm3": 4.01, "volume_Å3_per_atom": 18.52, "magnetic_order": "none", "dimensions_of_bonding": 3, "is_polar": false, "nearest_neighbours_Å": {"Cu–S": 2.23, "Sc–S": 2.49}, "neighbours": {"Cu1": "4 S (2 at 2.25, 1 at 2.30 and 1 at 2.35 Å), 1 Cu at 2.76 Å and 2 Sc at 3.06 Å [CuS₄ tetrahedron]", "Cu2": "4 S (1 at 2.23, 1 at 2.26 and 2 at 2.47 Å), 2 Cu at 2.59 Å and 1 Sc at 2.77 Å [CuS₄ tetrahedron, uneven bonds, angles 97 to 126°]", "Sc": "6 S at 2.49 to 2.72 Å, 3 Cu (1 at 2.77 and 2 at 3.06 Å) and 2 Sc at 3.68 Å [ScS₆ octahedron, angles 83 to 96°]", "S1": "2 Cu at 2.30 and 2.35 Å and 2 Sc at 2.49 Å", "S2": "3 Cu (1 at 2.26 and 2 at 2.47 Å) and 3 Sc (1 at 2.64 and 2 at 2.72 Å)", "S3": "3 Cu (1 at 2.23 and 2 at 2.25 Å) and 1 Sc at 2.58 Å"}, "lowest_mixture_of_other_formulas": [{"formula": "CuScS2", "space_group": "P3m1", "share_of_atoms": 0.667, "formation_energy_eV_per_atom": -1.493, "structure_is_from": "the Materials Project"}, {"formula": "CuS", "space_group": "R-3m", "share_of_atoms": 0.333, "formation_energy_eV_per_atom": -0.293, "structure_is_from": "our own calculations"}], "energy_above_that_mixture_meV_per_atom": 91}, "structure": {"cell": {"a": 18.622, "b": 3.682, "c": 6.506, "beta": 95.14}, "sites": [["Cu", "4i", 0.0412, 0, 0.1874], ["Cu", "4i", 0.2966, 0, 0.5554], ["Sc", "4i", 0.3446, 0, 0.9711], ["S", "4i", 0.0825, 0, 0.8567], ["S", "4i", 0.2431, 0, 0.2294], ["S", "4i", 0.4149, 0, 0.647]], "relaxed_in": "r²SCAN", "before_relaxation": {"source": "a calculated one from the Alexandria database", "space_group": "C2/m", "cell": {"a": 18.677, "b": 3.713, "c": 6.563, "beta": 95.41}, "sites": [["Cu", "4i", 0.0413, 0, 0.1836], ["Cu", "4i", 0.297, 0, 0.5535], ["Sc", "4i", 0.3448, 0, 0.9692], ["S", "4i", 0.0831, 0, 0.8565], ["S", "4i", 0.2435, 0, 0.228], ["S", "4i", 0.4152, 0, 0.6495]]}}, "notes_on_the_results": {"notes": ["Through its 4 S, Cu1 shares edges with 1 Cu and 2 Sc, and corners with 4 Cu (Cu–S–Cu 110 to 116°) and 2 Sc. Through its 4 S, Cu2 shares a face with 1 Sc, edges with 2 Cu, and corners with 4 Cu (Cu–S–Cu 97 to 116°) and 7 Sc. Through its 6 S, Sc shares a face with 1 Cu, edges with 2 Cu and 4 Sc, and corners with 9 Cu.", "The CuS in the mixture lies 8 meV per atom below a measured form, which is in space group P6_3/mmc (COD 9009723).", "No lower state came from starting with parallel or opposed spins."]}, "run_times": {"relaxation_and_ground_state": ["The learned potential PET-MAD, first guess at the structure, which DFT may not use (12 atoms): 12 s on 4 vCPUs (Intel Xeon).", "r²SCAN single point, 2 runs (12 atoms): 18 s (160 k-points, light settings) and 25 s (36 k-points, spin-polarised) on 4 vCPUs (Intel Xeon).", "r²SCAN single point, 9 runs: from 8 s (12 atoms, 160 k-points, spin-polarised, light settings) to 44 s (24 atoms, 80 k-points, spin-polarised, light settings) on 16 vCPUs (AMD EPYC), summing to 2.5 min.", "r²SCAN relaxation (12 atoms, 200 k-points, 6 steps): 12 s on 16 vCPUs (AMD EPYC).", "r²SCAN single point with band energies (12 atoms, 225 k-points, bands at 282 k-points): 12 s on 16 vCPUs (AMD EPYC).", "Together these used 51 vCPU-minutes."]}}